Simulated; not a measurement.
{"formula": "Sr10Bi4O3", "space_group": "I4/mmm", "property": "electric field gradients and quadrupole couplings", "method": {"name": "r²SCAN+rVV10", "program": "dft", "known_error": "In our tests on 74 crystals, 83 quadrupole couplings of various elements lay typically 10% from the measured ones, and within 25% four times in five, though small ones can be far off."}, "notes": ["The gradients are for atoms at rest. Vzz is the tensor's principal value of largest size. A coupling is the size of eQVzz/h, for the isotope's tabulated quadrupole moment Q (Stone, IAEA, INDC(NDS)-0833, 2021, and for Bi arXiv:2503.19488). A site's number counts its element's sites in the structure's order. The gradients are calculated with harder PAW data than usual, which can change the gradients at elements other than Bi by about a tenth.", "Spin–orbit coupling is left out, which can move the gradients at and beside Bi. In our tests it moved some heavy elements' by next to nothing, and Bi's in Bi₂Se₃ by over half."], "caution": "Some of these results are doubtful; see the notes after them.", "structure": {"cell": {"a": 5.062, "c": 38.423}, "sites": [["Sr", "4c", 0, 0.5, 0], ["Sr", "4e", 0, 0, 0.068], ["Sr", "4e", 0, 0, 0.2138], ["Sr", "8g", 0, 0.5, 0.1363], ["Bi", "4e", 0, 0, 0.3017], ["Bi", "4e", 0, 0, 0.4325], ["O", "2a", 0, 0, 0], ["O", "4e", 0, 0, 0.1329]], "relaxed_in": "r²SCAN+rVV10", "starting_structure": "a calculated one from the Alexandria database"}, "values": {"sites": {"Sr1": {"Vzz_1e21_V_per_m2": -9.98, "asymmetry": 0.08, "isotope": "87Sr", "quadrupole_coupling_size_MHz": 73.6, "highest_NQR_line_MHz": 12.3}, "Sr2": {"Vzz_1e21_V_per_m2": -8.45, "asymmetry": 0.0, "isotope": "87Sr", "quadrupole_coupling_size_MHz": 62.3, "highest_NQR_line_MHz": 10.4}, "Sr3": {"Vzz_1e21_V_per_m2": -0.07, "asymmetry": 0.0, "isotope": "87Sr", "quadrupole_coupling_size_MHz": 0.482, "highest_NQR_line_MHz": 0.08}, "Sr4": {"Vzz_1e21_V_per_m2": -9.63, "asymmetry": 0.14, "isotope": "87Sr", "quadrupole_coupling_size_MHz": 71.0, "highest_NQR_line_MHz": 11.8}, "Bi1": {"Vzz_1e21_V_per_m2": -7.82, "asymmetry": 0.0, "Vzz_axis": "along c (towards a neighbouring Sr)", "isotope": "209Bi", "quadrupole_coupling_size_MHz": 79.8, "highest_NQR_line_MHz": 13.3}, "Bi2": {"Vzz_1e21_V_per_m2": 3.3, "asymmetry": 0.0, "Vzz_axis": "along c", "isotope": "209Bi", "quadrupole_coupling_size_MHz": 33.6, "highest_NQR_line_MHz": 5.61}, "O1": {"Vzz_1e21_V_per_m2": 0.85, "asymmetry": 0.0, "isotope": "17O", "quadrupole_coupling_size_MHz": 0.524, "highest_NQR_line_MHz": 0.157}, "O2": {"Vzz_1e21_V_per_m2": 1.62, "asymmetry": 0.0, "isotope": "17O", "quadrupole_coupling_size_MHz": 1.0, "highest_NQR_line_MHz": 0.301}}}, "ground_state": {"method": "r²SCAN+rVV10", "program": "dft", "energy_above_hull_meV_per_atom": 78, "magnetic_order": "none"}, "notes_on_the_results": {"notes": ["At Bi2, a coarser mesh of k-points changes the gradient by 7%.", "By Löwdin's projections, Bi1's p orbital along the axis of Vzz holds 1.33 electrons, and the two across it 1.31 each on average; Bi2's p orbital along the axis of Vzz holds 1.25 electrons, and the two across it 1.26 each on average. These counts move charge from anions to cations, so they compare only between sites with like neighbours, and to about 0.03 electron. In our tests an imbalance of under 0.2 electron followed the gradient poorly.", "At Sr1, Sr2, Sr3, Sr4, O1 and O2, a coarser mesh of k-points may change the gradient by up to a quarter, or by 0.04 × 10²¹ V/m² where it is small."]}, "run_times": {"this_property": ["r²SCAN+rVV10 single point with electric field gradients, 2 runs (17 atoms, 800 eV cutoff): 41 s (200 k-points) and 97 s (400 k-points) on 16 vCPUs (AMD EPYC).", "r²SCAN+rVV10 single point (17 atoms, 200 k-points): 27 s on 16 vCPUs (AMD EPYC).", "Together these used 44 vCPU-minutes."]}}